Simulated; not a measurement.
{"material": "amorphous SiO₂/largely crystalline HfO₂ with an oxide layer of 75% Al and 25% V", "family": "dipole layers between amorphous silica and largely crystalline hafnia", "design": {"dopant": "V", "codopant": "Al", "share": 75}, "added_cations_1e14_per_cm2": {"Al": 5.44, "V": 1.81}, "method": "Learned potentials made this structure. NEP89 quenched the two films, and PET-MAD relaxed them, and then, with every mass set to 25 u, melted the middle of the stack at 5000 K, held it at 3200 K for 4.5 ps, cooled it to 1400 K in 9 ps and then to 100 K, and relaxed it. r²SCAN at 500 eV (PAW, Γ point, dipole correction) then relaxed it for up to 12 steps, towards 0.12 eV/Å. Atoms tagged 0 stayed where the potentials put them, and those tagged 2 moved as one body. The undoped stacks' and crystalline oxides' values were calculated beforehand in the DFT code, with the same PAW files. A threshold shift is the vacuum step of a blank, which is the same stack with a layer of HfO₂, less this stack's.", "check_against_measurements": "This method missed its check: for six elements, differences between mean shifts were 0.32 V off, where 0.25 was allowed and predicting no change gives 0.44. That supports a large change's direction, and not its size. The other quantities are unchecked. Measured with Al alone, in other stacks: +40 mV for each 10¹⁴/cm² (Suarez-Segovia et al., IEEE Electron Device Letters), and +0.12 V for 0.56 nm of its oxide (Zheng et al., IEEE Transactions on Electron Devices, 2022). No measured shift was compared for V.", "limits": "There is no silicon channel, gate metal or fixed charge, and the layer was put at the interface by hand. The potentials have no explicit long-range electrostatics. PET-MAD's energies favour large dipoles more than r²SCAN's do, so it probably exaggerates differences between layers. The slab's free faces can set its gap. The melt's height is fixed by an assumed volume for each oxide, which the added thickness mostly repeats.", "note": "This is one small glass. Its step scatters from glass to glass by 0.6 to 1.2 V, depending on the layer, so only the mean of many is a prediction. A state's shares are as the DFT code divides it among the atoms, and another division would give other shares.", "zero_of_the_shifts": "The blank only adds HfO₂ to HfO₂, which should shift nothing, yet its vacuum step lies 0.26 ± 0.05 V from that of the stack with no layer, for an unknown cause. So the zero of these shifts is unsure by about that much, and those from the blank were mostly more negative than the measured ones.", "threshold_shift_of_all_cells_V": {"mean": 0.284, "standard_error": 0.077, "cells": 127, "mean_from_the_stack_with_no_layer": 0.555}, "r2SCAN": {"vacuum_step_hafnia_less_silica_eV": -1.675, "slab_gap_eV": 2.152, "highest_filled_state_shares": {"Si": 0.02, "O": 0.94, "Hf": 0.02, "Al": 0.02, "V": 0.0}, "lowest_empty_state_shares": {"Si": 0.02, "O": 0.27, "Hf": 0.0, "Al": 0.01, "V": 0.71}, "threshold_shift_V": 0.279, "largest_force_left_eV_per_angstrom": 0.094, "dopants": {"Al": {"effective_coordination_number": 4.36, "oxygen_bond_angstrom": 1.791, "share_of_its_oxygens_on_Si": 0.29, "share_of_its_oxygens_on_Hf": 0.57}, "V": {"effective_coordination_number": 4.21, "oxygen_bond_angstrom": 1.732, "share_of_its_oxygens_on_Si": 0.56, "share_of_its_oxygens_on_Hf": 0.22}}, "Si_O_Si_bridges": 42, "oxygens_on_one_Si": 12, "O_O_bonds": 0}, "structure_from_the_learned_potentials": {"cell_angstrom": [10.5, 10.5, 29.0], "elements": "Si O O Si O O O O O O O O O O Si O O O O Si O Si O Si O O O Si O O Si O Si Si O O O O O Si O O Si Si Si Si Si O O O O O O Si Si O O O Si Si Si Si O O O O O O Si Si O O O O Hf O O Hf Hf O O Hf O O O O O Hf Hf O O Hf Hf O O Hf O O O O O Hf O O O Hf Hf Hf O O Hf O O O Hf O O O O O O O O Hf O Hf Hf Hf Hf O O O O O O O O Hf Hf Hf Hf O O O Al O O O Al O O Al O O O O O V Al O O Al Al O O V", "tags": "1001111100110100100000001010110110011001000101000001100100111100111110012212212222211111122211212111212122211212122211221122112121112212122211111111111111111111111111", "positions_angstrom": [[5.436, 5.326, 10.007], [6.033, 1.217, 6.44], [3.886, 8.082, 8.756], [2.85, 5.428, 11.883], [0.442, 5.335, 14.948], [9.494, 7.264, 11.064], [10.044, 0.402, 10.278], [6.207, 3.908, 10.258], [4.447, 2.524, 8.166], [1.002, 2.716, 5.403], [9.648, 1.398, 12.887], [3.881, 2.202, 12.9], [8.086, 0.843, 8.126], [1.263, 7.823, 9.741], [3.244, 1.565, 8.696], [6.092, 9.52, 7.972], [3.555, 6.163, 13.149], [9.304, 9.105, 8.175], [6.905, 5.936, 6.168], [1.547, 9.244, 6.007], [5.449, 5.414, 8.419], [9.769, 4.477, 8.636], [0.288, 3.91, 7.535], [2.596, 6.413, 6.13], [6.439, 0.22, 12.446], [10.462, 9.365, 5.728], [7.786, 9.78, 10.261], [6.982, 0.121, 7.142], [2.299, 3.905, 11.967], [3.966, 5.437, 10.672], [2.14, 1.703, 6.018], [8.397, 5.017, 11.075], [3.026, 6.958, 14.501], [4.805, 9.402, 8.943], [7.857, 9.764, 6.074], [8.82, 3.327, 9.307], [0.193, 9.556, 12.597], [8.753, 5.523, 7.945], [1.642, 5.239, 5.532], [2.708, 2.332, 11.785], [5.622, 3.816, 6.267], [9.032, 7.354, 6.111], [8.516, 5.862, 6.381], [6.647, 9.559, 11.362], [4.952, 2.414, 6.616], [8.578, 2.564, 13.158], [9.152, 8.893, 6.539], [4.192, 6.049, 6.11], [2.104, 0.169, 5.466], [2.278, 7.878, 5.425], [9.487, 4.816, 5.52], [3.08, 2.047, 10.217], [7.395, 1.924, 14.139], [5.515, 5.344, 6.783], [2.284, 7.912, 8.507], [5.277, 9.392, 10.501], [2.138, 6.531, 7.685], [2.01, 1.713, 7.654], [8.896, 10.331, 9.23], [0.079, 0.487, 11.903], [0.444, 6.673, 10.535], [7.771, 3.621, 10.515], [3.814, 0.082, 8.534], [1.738, 9.137, 7.61], [0.158, 5.323, 9.687], [7.831, 2.589, 11.704], [6.407, 6.514, 10.601], [1.49, 1.295, 11.976], [6.801, 0.365, 14.041], [0.465, 4.179, 5.945], [3.65, 2.209, 5.668], [7.734, 9.706, 14.561], [7.246, 10.017, 23.531], [1.999, 3.006, 23.548], [7.248, 8.341, 19.203], [1.999, 10.01, 23.536], [4.442, 6.503, 23.597], [1.837, 8.272, 19.442], [5.871, 3.006, 22.057], [9.686, 3.01, 23.594], [7.246, 3.013, 23.524], [0.626, 10.011, 22.064], [9.688, 6.513, 23.588], [8.42, 6.571, 19.321], [6.687, 4.308, 17.754], [5.981, 6.518, 19.871], [3.884, 4.446, 18.824], [5.049, 2.543, 14.473], [7.775, 4.536, 19.494], [1.998, 6.513, 23.547], [4.442, 3.0, 23.592], [0.628, 3.012, 22.073], [2.003, 4.988, 19.445], [1.177, 3.024, 19.641], [10.011, 4.76, 21.779], [2.07, 0.985, 19.452], [2.035, 8.258, 21.584], [0.875, 9.966, 20.062], [3.884, 1.511, 18.898], [8.426, 8.258, 17.44], [7.283, 8.26, 21.579], [9.652, 6.609, 17.728], [10.009, 8.262, 21.773], [0.739, 6.478, 19.977], [2.038, 4.763, 21.591], [8.541, 8.261, 23.161], [3.29, 1.253, 23.169], [7.559, 1.153, 19.407], [3.211, 9.686, 18.94], [7.284, 4.768, 21.575], [5.084, 2.903, 18.07], [4.442, 10.003, 23.595], [1.208, 5.7, 17.584], [9.688, 10.011, 23.587], [8.538, 1.261, 23.158], [7.282, 1.261, 21.573], [6.606, 7.358, 15.249], [3.191, 6.764, 19.297], [10.01, 1.264, 21.774], [4.755, 1.254, 21.773], [8.812, 1.306, 17.569], [6.01, 10.029, 19.976], [4.76, 4.757, 21.782], [3.29, 8.253, 23.17], [6.238, 3.037, 19.925], [6.626, 5.416, 15.977], [8.538, 4.76, 23.162], [9.794, 9.92, 17.342], [5.872, 10.006, 22.062], [1.121, 3.272, 16.612], [8.824, 2.756, 19.712], [1.643, 7.69, 14.294], [2.034, 1.265, 21.585], [4.758, 8.254, 21.779], [9.482, 4.591, 18.249], [7.248, 6.512, 23.54], [4.009, 8.0, 15.209], [0.629, 6.511, 22.07], [5.877, 6.507, 22.067], [3.294, 4.754, 23.175], [10.18, 2.668, 18.065], [5.223, 6.399, 17.142], [8.618, 5.705, 16.042], [6.04, 4.278, 14.554], [9.277, 5.632, 14.334], [5.448, 0.623, 14.869], [8.53, 9.897, 19.374], [6.128, 1.133, 17.981], [7.738, 8.032, 14.051], [7.818, 6.162, 13.213], [9.447, 7.498, 14.239], [4.885, 10.366, 18.604], [5.662, 8.932, 17.751], [4.349, 2.913, 16.25], [9.095, 3.952, 13.729], [2.994, 5.553, 15.495], [0.46, 8.268, 17.969], [7.916, 6.586, 11.552], [4.7, 6.072, 18.775], [0.797, 0.907, 17.945], [10.426, 9.736, 15.576], [5.324, 7.99, 16.297], [0.259, 8.728, 14.156], [7.166, 8.297, 12.284], [1.474, 6.268, 11.694], [1.519, 4.85, 16.081]]}, "structure_after_r2SCAN": {"cell_angstrom": [10.5, 10.5, 29.0], "elements": "Si O O Si O O O O O O O O O O Si O O O O Si O Si O Si O O O Si O O Si O Si Si O O O O O Si O O Si Si Si Si Si O O O O O O Si Si O O O Si Si Si Si O O O O O O Si Si O O O O Hf O O Hf Hf O O Hf O O O O O Hf Hf O O Hf Hf O O Hf O O O O O Hf O O O Hf Hf Hf O O Hf O O O Hf O O O O O O O O Hf O Hf Hf Hf Hf O O O O O O O O Hf Hf Hf Hf O O O Al O O O Al O O Al O O O O O V Al O O Al Al O O V", "tags": "1001111100110100100000001010110110011001000101000001100100111100111110012212212222211111122211212111212122211212122211221122112121112212122211111111111111111111111111", "positions_angstrom": [[5.409, 5.177, 9.982], [6.033, 1.217, 6.44], [3.886, 8.082, 8.756], [2.834, 5.295, 11.82], [0.437, 5.058, 14.772], [9.476, 7.148, 11.045], [10.054, 0.344, 10.24], [6.202, 3.769, 10.196], [4.447, 2.524, 8.166], [1.002, 2.716, 5.403], [9.577, 1.136, 12.86], [3.844, 2.0, 12.802], [8.086, 0.843, 8.126], [1.253, 7.803, 9.74], [3.244, 1.565, 8.696], [6.092, 9.52, 7.972], [3.61, 6.033, 13.035], [9.304, 9.105, 8.175], [6.905, 5.936, 6.168], [1.547, 9.244, 6.007], [5.449, 5.414, 8.419], [9.769, 4.477, 8.636], [0.288, 3.91, 7.535], [2.596, 6.413, 6.13], [6.46, 0.064, 12.456], [10.462, 9.365, 5.728], [7.798, 9.728, 10.252], [6.982, 0.121, 7.142], [2.247, 3.796, 12.023], [3.914, 5.225, 10.586], [2.14, 1.703, 6.018], [8.392, 4.881, 11.018], [3.01, 6.724, 14.403], [4.805, 9.402, 8.943], [7.857, 9.764, 6.074], [8.832, 3.271, 9.236], [0.228, 9.359, 12.473], [8.753, 5.523, 7.945], [1.642, 5.239, 5.532], [2.632, 2.23, 11.762], [5.622, 3.816, 6.267], [9.032, 7.354, 6.111], [8.516, 5.862, 6.381], [6.666, 9.443, 11.339], [4.952, 2.414, 6.616], [8.537, 2.339, 13.067], [9.152, 8.893, 6.539], [4.192, 6.049, 6.11], [2.104, 0.169, 5.466], [2.278, 7.878, 5.425], [9.487, 4.816, 5.52], [3.003, 2.03, 10.197], [7.387, 1.725, 14.103], [5.515, 5.344, 6.783], [2.284, 7.912, 8.507], [5.288, 9.334, 10.493], [2.138, 6.531, 7.685], [2.01, 1.713, 7.654], [8.885, 10.312, 9.215], [0.066, 0.322, 11.853], [0.45, 6.633, 10.518], [7.772, 3.49, 10.447], [3.814, 0.082, 8.534], [1.738, 9.137, 7.61], [0.179, 5.279, 9.683], [7.84, 2.397, 11.588], [6.348, 6.35, 10.646], [1.433, 1.189, 11.97], [6.81, 0.156, 14.051], [0.465, 4.179, 5.945], [3.65, 2.209, 5.668], [7.711, 9.475, 14.576], [7.215, 9.597, 23.314], [1.967, 2.586, 23.332], [7.235, 7.949, 19.025], [1.967, 9.59, 23.32], [4.41, 6.082, 23.381], [1.829, 7.874, 19.223], [5.839, 2.586, 21.84], [9.654, 2.589, 23.378], [7.214, 2.593, 23.308], [0.594, 9.591, 21.848], [9.656, 6.093, 23.372], [8.402, 6.176, 19.153], [6.68, 3.918, 17.54], [5.961, 6.086, 19.669], [3.867, 4.04, 18.652], [5.018, 2.296, 14.346], [7.76, 4.148, 19.286], [1.967, 6.093, 23.33], [4.41, 2.58, 23.376], [0.596, 2.592, 21.857], [1.979, 4.581, 19.234], [1.152, 2.622, 19.42], [9.98, 4.34, 21.562], [2.045, 0.584, 19.244], [2.003, 7.838, 21.368], [0.853, 9.552, 19.842], [3.86, 1.122, 18.696], [8.421, 7.873, 17.281], [7.251, 7.84, 21.363], [9.662, 6.234, 17.587], [9.978, 7.842, 21.556], [0.706, 6.075, 19.75], [2.006, 4.343, 21.375], [8.509, 7.841, 22.945], [3.259, 0.833, 22.953], [7.538, 0.768, 19.197], [3.189, 9.296, 18.718], [7.253, 4.348, 21.359], [5.069, 2.518, 17.877], [4.41, 9.583, 23.378], [1.209, 5.311, 17.38], [9.656, 9.591, 23.371], [8.506, 0.841, 22.942], [7.25, 0.841, 21.356], [6.588, 7.062, 15.127], [3.17, 6.351, 19.122], [9.978, 0.844, 21.558], [4.723, 0.834, 21.557], [8.777, 0.916, 17.375], [5.979, 9.652, 19.778], [4.728, 4.337, 21.565], [3.259, 7.832, 22.954], [6.22, 2.629, 19.712], [6.629, 5.087, 15.803], [8.506, 4.34, 22.945], [9.77, 9.548, 17.168], [5.841, 9.586, 21.846], [1.079, 2.907, 16.364], [8.807, 2.364, 19.502], [1.628, 7.446, 14.189], [2.003, 0.845, 21.368], [4.727, 7.834, 21.563], [9.474, 4.207, 18.057], [7.216, 6.092, 23.324], [3.956, 7.76, 15.163], [0.597, 6.091, 21.853], [5.845, 6.087, 21.851], [3.262, 4.334, 22.958], [10.157, 2.285, 17.839], [5.196, 6.016, 16.965], [8.612, 5.402, 15.891], [6.006, 4.025, 14.353], [9.272, 5.406, 14.195], [5.432, 0.4, 14.831], [8.504, 9.513, 19.209], [6.101, 0.748, 17.764], [7.734, 7.82, 14.0], [7.763, 5.96, 13.144], [9.445, 7.27, 14.116], [4.861, 9.991, 18.403], [5.665, 8.547, 17.612], [4.268, 2.665, 16.09], [9.065, 3.736, 13.595], [2.976, 5.269, 15.315], [0.467, 7.879, 17.746], [7.892, 6.441, 11.512], [4.671, 5.661, 18.588], [0.763, 0.526, 17.754], [10.424, 9.478, 15.413], [5.305, 7.629, 16.178], [0.263, 8.486, 14.006], [7.184, 8.159, 12.235], [1.491, 6.181, 11.649], [1.515, 4.491, 15.864]]}, "run_times": ["melt and quench of 2 cells with the learned potential PET-MAD, 64 runs (166 atoms): 2,394 to 5,449 s each on 4 vCPUs (AMD EPYC, Intel Xeon).", "r²SCAN relaxation, 128 runs (166 atoms): 111 to 646 s each on 16 vCPUs (AMD EPYC, Intel Xeon).", "HSE06 single point, 4 runs (166 atoms): 408 to 1,117 s each on 16 vCPUs (AMD EPYC, Intel Xeon)."]}